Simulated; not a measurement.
{"formula": "ZnTiSn(PO4)3", "space_group": "R3c", "property": "Mössbauer parameters", "of": {"nucleus": "119Sn"}, "method": {"name": "r²SCAN", "program": "dft", "known_error": "In our tests its isomer shifts missed 27 measured ones by 0.12 mm/s on average, and its splittings were typically a quarter off, and too large for tin(II)."}, "notes": ["The parameters are for atoms at rest. Velocities are for the γ ray of 23.87 keV. They are calculated without the U, on the structure and in the magnetic order that r²SCAN+U gave. The splitting has the sign of eQVzz, for the excited level's tabulated quadrupole moment Q of −132 mb (Stone, IAEA, INDC(NDS)-0833, 2021).", "The hyperfine field rests on the calculated magnetic order, leaves out its orbital and dipolar parts, and isn't given as a value. At Sb in Pd₂MnSb it was 15% too large (Phys. Rev. C 13, OSTI 7362589).", "The isomer shift is against CaSnO₃ or SnO₂, from the density at the nucleus by a straight line that is fitted to the measured shifts of 27 sites. How well it ranks similar crystals hasn't been tested.", "Spin–orbit coupling is left out, which can move the gradients at and beside Sn. In our tests it moved some heavy elements' by next to nothing, and Bi's in Bi₂Se₃ by over half.", "The gradients are those of the magnetic state, whose order, uneven filling of the orbitals or slight distortion can give a site a gradient or an asymmetry that the structure's symmetry forbids.", "The remaining notes are on the crystal's structure and ground state.", "r²SCAN+U can choose the wrong magnetic order, or give one to a crystal that really has none.", "A U can give moments to a compound with one d electron that really has none, as it does the metal SrVO₃, and VO₂, whose ions really pair."], "caution": "The crystal's structure or ground state is in some doubt; see the notes after the results.", "structure": {"cell": {"a": 8.685, "c": 20.749}, "sites": [["Zn", "6a", 0, 0, -0.001], ["Ti", "6a", 0, 0, 0.1386], ["Sn", "6a", 0, 0, 0.3508], ["P", "18b", -0.0009, 0.2975, 0.2436], ["O", "18b", 0.0011, 0.2028, 0.3055], ["O", "18b", 0.0128, 0.179, 0.9195], ["O", "18b", 0.1399, 0.4605, 0.8507], ["O", "18b", 0.1644, 0.4836, 0.237]], "relaxed_in": "r²SCAN+U (U = 1.4 eV on Ti)", "starting_structure": "a calculated one from the Materials Project"}, "values": {"sites": {"Sn": {"isomer_shift_mm_per_s": -0.26, "quadrupole_splitting_mm_per_s": -0.05, "Vzz_1e21_V_per_m2": 0.63, "asymmetry": 0, "Vzz_axis": "along c", "contact_hyperfine_field_T": null}}}, "ground_state": {"method": "r²SCAN+U", "program": "dft", "energy_above_hull_meV_per_atom": 47, "magnetic_order": "ferromagnetic", "kind_of_order_is_decided_in_this_method": false}, "notes_on_the_results": {"notes": ["At Sn the calculation gives a contact hyperfine field of +1.8 T, counted as positive along the crystal's net spin moment.", "By Löwdin's projections, Sn's valence shell holds 0.75 s and 1.39 p electrons, of which the p orbital along the axis of Vzz holds 0.47 electrons, and the two across it 0.46 each on average. These counts move charge from anions to cations, so they compare only between sites with like neighbours, and to about 0.03 electron. In our tests an imbalance of under 0.2 electron followed the gradient poorly. In a few test crystals an s electron was worth about +3.6 mm/s of shift, and a p electron −0.4.", "The remaining notes are on the crystal's structure and ground state.", "The magnetic order is undecided, since the lowest states are too close to rank with confidence.", "The electrons with a U may settle in several states, and this is the lowest that a search found in this cell."]}, "run_times": {"this_property": ["r²SCAN single point (36 atoms, 3×3×3 k-mesh, spin-polarised): 64 s on 4 vCPUs (AMD EPYC).", "r²SCAN single point, 2 runs (36 atoms, 108 k-points, spin-polarised): 38 to 53 s each on 16 vCPUs (AMD EPYC).", "r²SCAN single point with electric field gradients (36 atoms, 108 k-points, spin-polarised): 31 s on 16 vCPUs (AMD EPYC).", "Together these used 37 vCPU-minutes."]}}